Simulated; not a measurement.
{"formula": "TaNb2Au", "space_group": "P4mm", "property": "relaxed structure and formation energy", "method": {"name": "r²SCAN", "program": "our DFT code", "known_error": "On alloys and other crystals with few anions or none in our tests, it missed measured formation enthalpies by 0.05 eV per atom and volumes by 1.5% on average. Its competing phases and elements may have used any of our builds. Put on one zero, their energies agreed within 0.13 meV per atom in nine of ten, but about one magnetic run in fifty ended in another state."}, "notes": ["A learned potential took the relaxation's first steps, and DFT finished it. No distortion of lower symmetry was looked for, except any that an order of spins or orbitals brings, so the crystal may be unstable against one.", "The values with spin–orbit coupling rest on a further run, with no atom moved. All the others leave it out. In our tests on six compounds, our DFT code and VASP differed by 0.01 eV per atom on average in the coupling's effect on the formation energy.", "The hull is built from a list of measured and predicted phases of these elements, in the same method. Most of those were relaxed by a learned potential and then loosely by DFT, which in a few left the potential's cell as it was.", "In our tests the cohesive energies of 22 transition metals missed by 0.4 eV per atom on average, and a compound carries its elements' errors in proportion.", "The states at the Fermi level are averaged over about 0.1 eV.", "A label such as Nb1 counts that element's sites, in the structure's order.", "The formation energy is relative to bcc Ta, bcc Nb and fcc Au.", "Our list of phases has no other structure of this formula, so none was compared."], "values": {"formation_energy_eV_per_atom": -0.073, "energy_above_hull_meV_per_atom": 62, "cohesive_energy_eV_per_atom": 6.13, "band_gap_eV": 0.0, "states_at_fermi_level_per_eV_per_atom": 0.82, "unenhanced_sommerfeld_coefficient_mJ_per_K2_per_mol_of_atoms": 1.93, "density_g_per_cm3": 13.16, "volume_Å3_per_atom": 17.78, "magnetic_order": "none", "formation_energy_with_spin_orbit_eV_per_atom": -0.094, "band_gap_with_spin_orbit_eV": 0.0, "states_at_fermi_level_with_spin_orbit_per_eV_per_atom": 0.83, "dimensions_of_bonding": 3, "is_polar": true, "nearest_neighbours_Å": {"Nb–Nb": 2.81, "Ta–Nb": 2.82, "Ta–Au": 2.88}, "neighbours": {"Ta": "6 Nb (4 at 2.82, 1 at 2.98 and 1 at 3.26 Å), 4 Au at 2.88 Å and 4 Ta at 3.38 Å", "Nb1": "8 Nb (4 at 2.81 and 4 at 3.38 Å), 4 Au at 2.90 Å and 2 Ta at 2.98 and 3.26 Å", "Nb2": "8 Nb (4 at 2.81 and 4 at 3.38 Å), 4 Ta at 2.82 Å and 2 Au at 3.11 and 3.13 Å", "Au": "4 Ta at 2.88 Å, 6 Nb (4 at 2.90, 1 at 3.11 and 1 at 3.13 Å) and 4 Au at 3.38 Å"}, "lowest_mixture_of_other_formulas": [{"formula": "TaNb12Au3", "space_group": "Pmmm", "share_of_atoms": 0.579, "formation_energy_eV_per_atom": -0.121, "structure_is_by_analogy": true}, {"formula": "Ta2NbAu2", "space_group": "I4/mmm", "share_of_atoms": 0.328, "formation_energy_eV_per_atom": -0.18, "structure_is_from": "OQMD"}, {"formula": "Ta8Au", "space_group": "I4/mmm", "share_of_atoms": 0.093, "formation_energy_eV_per_atom": -0.062, "structure_is_from": "Alexandria"}], "energy_above_that_mixture_meV_per_atom": 62}, "structure": {"cell": {"a": 3.376, "c": 6.242}, "sites": [["Ta", "1a", 0, 0, 0], ["Nb", "1a", 0, 0, 0.478], ["Nb", "1b", 0.5, 0.5, 0.2399], ["Au", "1b", 0.5, 0.5, 0.7416]], "relaxed_in": "r²SCAN", "before_relaxation": {"source": "a calculated one from the Alexandria database", "space_group": "P4mm", "cell": {"a": 3.405, "c": 6.251}, "sites": [["Ta", "1a", 0, 0, 0], ["Nb", "1a", 0, 0, 0.4768], ["Nb", "1b", 0.5, 0.5, 0.2392], ["Au", "1b", 0.5, 0.5, 0.7412]]}}, "notes_on_the_results": {"notes": ["No lower state came from starting with parallel or opposed spins."]}, "run_times": {"relaxation_and_ground_state": ["The learned potential PET-MAD, first guess at the structure, which DFT may not use (4 atoms): 14 s on 4 vCPUs (AMD EPYC).", "Our DFT code, r²SCAN single point, 11 runs: from 6 s (4 atoms, 486 k-points, light settings) to 34 s (8 atoms, 256 k-points, spin-polarised, light settings) on 4 vCPUs (Intel Xeon), summing to 3.0 min.", "Our DFT code, r²SCAN relaxation (4 atoms, 512 k-points, 6 steps): 20 s on 4 vCPUs (Intel Xeon).", "Our DFT code, r²SCAN relaxation (4 atoms, 3,072 k-points, 5 steps): 7 s on 16 vCPUs (AMD EPYC).", "Our DFT code, r²SCAN single point with band energies (4 atoms, 640 k-points, bands at 269 k-points): 19 s on 4 vCPUs (Intel Xeon).", "Our DFT code, r²SCAN single point with density of states (4 atoms, 2,000 k-points): 27 s on 4 vCPUs (Intel Xeon).", "Our DFT code, r²SCAN+SOC single point with density of states (4 atoms, 2,000 k-points): 9 s on 16 vCPUs (AMD EPYC).", "Together these used 22 vCPU-minutes."]}}